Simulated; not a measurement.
{"series": "Guests as interstitials at the coincidence interface of C54 TiSi2(001) with N-terminated wurtzite AlN(000-1)", "what_changes": "the guest", "about": "These values are gathered from the members' own records, and the series may have further members that aren't given here. A pair of members is compared in the methods that have both. The methods disagree on it if two put it in opposite orders, each by more than any stated margin, and it's otherwise too close to tell if one is within that margin. Signs are counted likewise. A percentage is null where the mean size is within the margin. Agreement between methods doesn't show that they're right.", "quantities": [{"quantity": "segregation energy, in eV: the guest's lowest form at the interface less its lowest in the bulk, so negative where it's bound", "methods_and_checks": ["r²SCAN relaxations, from a learned potential's search, with the other methods as single points on those structures, scaled to their own lattices. They're at 0 K, with one guest in a small periodic cell. A guest is kept to its named sort of site, in the bulk too, though it may prefer another. In our tests on 6 cases at interfaces, twice the area moved the lowest segregation energy by 0.04 eV on average (8% of the mean size, and at most 0.11 eV), and the change in the work of separation by 0.07 eV on average (8% of the mean size, and at most 0.18 eV). Harder searches on other potentials found a form over 0.05 eV lower, in the bulk or at the interface, in none of 20 random cases, and on the faces in 4 of 20. None of those tests had a compound wire or SiO2. An added guest in a conducting compound has many forms. Too few measurements could be compared to pass or fail our segregation energies at interfaces. Against the only one, a loosely measured enthalpy at Al's interface with Al₂O₃, r²SCAN bound the guest too weakly, by 57% of the measured size."], "members": [{"member": "H as an interstitial", "r²SCAN": -0.73, "PBEsol": -0.71, "RPBE": -0.7}, {"member": "B as an interstitial", "r²SCAN": -1.97, "PBEsol": -1.78, "RPBE": -1.81}, {"member": "C as an interstitial", "r²SCAN": -2.36, "PBEsol": -2.16, "RPBE": -2.16}, {"member": "N as an interstitial", "r²SCAN": -2.11, "PBEsol": -2.11, "RPBE": -1.95}, {"member": "O as an interstitial", "r²SCAN": -2.87, "PBEsol": -2.74, "RPBE": -2.67}, {"member": "F as an interstitial", "r²SCAN": -3.57, "PBEsol": -3.34, "RPBE": -3.38}], "agreement": {"margin": 0.05, "all methods": {"on_each_member's_sign": {"agree": 6, "disagree": 0}, "on_each_pair's_order": {"agree": 14, "disagree": 0, "too_close_to_tell": 1}}, "PBEsol against r²SCAN": {"on_each_member's_sign": {"agree": 6, "disagree": 0}, "on_each_pair's_order": {"agree": 14, "disagree": 0, "too_close_to_tell": 1}, "mean_difference": 0.128, "mean_absolute_difference_as_percent_of_the_mean_size": 5.7, "mean_absolute_difference_in_changes_between_members_as_percent_of_their_mean_size": 10.2}, "RPBE against r²SCAN": {"on_each_member's_sign": {"agree": 6, "disagree": 0}, "on_each_pair's_order": {"agree": 15, "disagree": 0}, "mean_difference": 0.157, "mean_absolute_difference_as_percent_of_the_mean_size": 6.9, "mean_absolute_difference_in_changes_between_members_as_percent_of_their_mean_size": 5.8}}}, {"quantity": "change in the ideal work of separation, in eV for each guest, when the interface is parted into two free faces, with the guest on the face of the wire", "methods_and_checks": ["r²SCAN relaxations, from a learned potential's search, with the other methods as single points on those structures, scaled to their own lattices. They're at 0 K, with one guest in a small periodic cell. A guest is kept to its named sort of site, in the bulk too, though it may prefer another. In our tests on 6 cases at interfaces, twice the area moved the lowest segregation energy by 0.04 eV on average (8% of the mean size, and at most 0.11 eV), and the change in the work of separation by 0.07 eV on average (8% of the mean size, and at most 0.18 eV). Harder searches on other potentials found a form over 0.05 eV lower, in the bulk or at the interface, in none of 20 random cases, and on the faces in 4 of 20. None of those tests had a compound wire or SiO2. An added guest in a conducting compound has many forms. This sort missed its lab check, of the sign of a guest's effect on adhesion. With the guest in the lowest form that counted on either face, r²SCAN (in some cases r²SCAN+rVV10) had the right sign in 12 of 13 cases where it lowers a measured adhesion, and in 6 of 11 where it raises one (3 of 11 before we found values on oxides' faces unsound, and stopped counting them). With the guest kept on the wire's face those were 9 of 13 and 9 of 11. Most of the measurements are loose, and a bare face can be far more reactive than a real one."], "members": [{"member": "H as an interstitial", "note": "In a form that counts on the faces, the pushed Si atom lies 4.7 Å from the guest. So they're nearly two separate defects, which may gain more by parting further than was allowed. In r²SCAN, PBEsol and RPBE, on the faces, the cell without the guest is magnetic, and the guest can change its moments. The clean TiSi2 parts more easily within itself, so this isn't where the joint would break, and its own atoms may also gain by staying on the other face. So its faces are metastable, and the value of a guest that disturbs them is unsure by up to about 1.1 eV. ", "r²SCAN": -0.86, "PBEsol": -0.79, "RPBE": -0.89}, {"member": "B as an interstitial", "note": "Relaxed again without the guest, the host of the form on the TiSi2 ends in another form, 0.15 eV below the clean parted cell in r²SCAN. The guest's energies there count from that host. If it takes that form only once the guest has gone, they're too high by as much. In r²SCAN, PBEsol and RPBE, on the faces, the cell without the guest is magnetic, and the guest can change its moments. In r²SCAN, on the faces, the final single point has forces of up to 0.31 eV/Å, so the form may lie somewhat lower. The clean TiSi2 parts more easily within itself, so this isn't where the joint would break, and its own atoms may also gain by staying on the other face. So its faces are metastable, and the value of a guest that disturbs them is unsure by up to about 1.1 eV. ", "r²SCAN": 0.87, "PBEsol": 0.67, "RPBE": 0.69}, {"member": "C as an interstitial", "note": "Relaxed again without the guest, the host of the form on the TiSi2 ends in another form, 0.72 eV below the clean parted cell in r²SCAN. The guest's energies there count from that host. If it takes that form only once the guest has gone, they're too high by as much. In r²SCAN, PBEsol and RPBE, on the faces, the cell without the guest is magnetic, and the guest can change its moments. The clean TiSi2 parts more easily within itself, so this isn't where the joint would break, and its own atoms may also gain by staying on the other face. So its faces are metastable, and the value of a guest that disturbs them is unsure by up to about 1.1 eV. ", "r²SCAN": -0.02, "PBEsol": -0.13, "RPBE": -0.17}, {"member": "N as an interstitial", "note": "In a form that counts on the faces, the pushed Si atom lies 4.3 Å from the guest. So they're nearly two separate defects, which may gain more by parting further than was allowed. Relaxed again without the guest, the host of the form on the TiSi2 ends in another form, 0.44 eV below the clean parted cell in r²SCAN. The guest's energies there count from that host. If it takes that form only once the guest has gone, they're too high by as much. A form that counts on the faces moves three or more of the host's atoms by over 0.6 Å in this narrow cell, so its energy may depend on the coverage. In r²SCAN, PBEsol and RPBE, on the faces, the cell without the guest is magnetic, and the guest can change its moments. The clean TiSi2 parts more easily within itself, so this isn't where the joint would break, and its own atoms may also gain by staying on the other face. So its faces are metastable, and the value of a guest that disturbs them is unsure by up to about 1.1 eV. ", "r²SCAN": -0.54, "PBEsol": -0.41, "RPBE": -0.69}, {"member": "F as an interstitial", "note": "Relaxed again without the guest, the host of the form on the TiSi2 ends in another form, 0.30 eV below the clean parted cell in r²SCAN. The guest's energies there count from that host. If it takes that form only once the guest has gone, they're too high by as much. A form on the AlN that relaxed about 2.2 eV lower than the one given there isn't counted, since in it the guest has sunk into the other material, or displaced one of its atoms. In r²SCAN, PBEsol and RPBE, on the faces, the cell without the guest is magnetic, and the guest can change its moments. The clean TiSi2 parts more easily within itself, so this isn't where the joint would break, and its own atoms may also gain by staying on the other face. So its faces are metastable, and the value of a guest that disturbs them is unsure by up to about 1.1 eV. ", "r²SCAN": -1.81, "PBEsol": -2.07, "RPBE": -2.02}], "agreement": {"margin": 0.05, "all methods": {"on_each_member's_sign": {"agree": 4, "disagree": 0, "too_close_to_tell": 1}, "on_each_pair's_order": {"agree": 10, "disagree": 0}}, "PBEsol against r²SCAN": {"on_each_member's_sign": {"agree": 4, "disagree": 0, "too_close_to_tell": 1}, "on_each_pair's_order": {"agree": 10, "disagree": 0}, "mean_difference": -0.074, "mean_absolute_difference_as_percent_of_the_mean_size": 18.8, "mean_absolute_difference_in_changes_between_members_as_percent_of_their_mean_size": 16.9}, "RPBE against r²SCAN": {"on_each_member's_sign": {"agree": 4, "disagree": 0, "too_close_to_tell": 1}, "on_each_pair's_order": {"agree": 10, "disagree": 0}, "mean_difference": -0.144, "mean_absolute_difference_as_percent_of_the_mean_size": 17.6, "mean_absolute_difference_in_changes_between_members_as_percent_of_their_mean_size": 6.3}}}, {"quantity": "change in the ideal work of separation, in eV for each guest, when the interface is parted into two free faces, with the guest on the face of the other material", "methods_and_checks": ["r²SCAN relaxations, from a learned potential's search, with the other methods as single points on those structures, scaled to their own lattices. They're at 0 K, with one guest in a small periodic cell. A guest is kept to its named sort of site, in the bulk too, though it may prefer another. In our tests on 6 cases at interfaces, twice the area moved the lowest segregation energy by 0.04 eV on average (8% of the mean size, and at most 0.11 eV), and the change in the work of separation by 0.07 eV on average (8% of the mean size, and at most 0.18 eV). Harder searches on other potentials found a form over 0.05 eV lower, in the bulk or at the interface, in none of 20 random cases, and on the faces in 4 of 20. None of those tests had a compound wire or SiO2. An added guest in a conducting compound has many forms. This sort missed its lab check, of the sign of a guest's effect on adhesion. With the guest in the lowest form that counted on either face, r²SCAN (in some cases r²SCAN+rVV10) had the right sign in 12 of 13 cases where it lowers a measured adhesion, and in 6 of 11 where it raises one (3 of 11 before we found values on oxides' faces unsound, and stopped counting them). With the guest kept on the wire's face those were 9 of 13 and 9 of 11. Most of the measurements are loose, and a bare face can be far more reactive than a real one."], "members": [{"member": "H as an interstitial", "note": "In a form that counts on the faces, the pushed Si atom lies 4.7 Å from the guest. So they're nearly two separate defects, which may gain more by parting further than was allowed. In r²SCAN, PBEsol and RPBE, on the faces, the cell without the guest is magnetic, and the guest can change its moments. The clean TiSi2 parts more easily within itself, so this isn't where the joint would break, and its own atoms may also gain by staying on the other face. So its faces are metastable, and the value of a guest that disturbs them is unsure by up to about 1.1 eV. ", "r²SCAN": -2.22, "PBEsol": -2.22, "RPBE": -2.2}, {"member": "B as an interstitial", "note": "Relaxed again without the guest, the host of the form on the TiSi2 ends in another form, 0.15 eV below the clean parted cell in r²SCAN. The guest's energies there count from that host. If it takes that form only once the guest has gone, they're too high by as much. In r²SCAN, PBEsol and RPBE, on the faces, the cell without the guest is magnetic, and the guest can change its moments. In r²SCAN, on the faces, the final single point has forces of up to 0.31 eV/Å, so the form may lie somewhat lower. The clean TiSi2 parts more easily within itself, so this isn't where the joint would break, and its own atoms may also gain by staying on the other face. So its faces are metastable, and the value of a guest that disturbs them is unsure by up to about 1.1 eV. ", "r²SCAN": -1.87, "PBEsol": -2.58, "RPBE": -1.98}, {"member": "C as an interstitial", "note": "Relaxed again without the guest, the host of the form on the TiSi2 ends in another form, 0.72 eV below the clean parted cell in r²SCAN. The guest's energies there count from that host. If it takes that form only once the guest has gone, they're too high by as much. In r²SCAN, PBEsol and RPBE, on the faces, the cell without the guest is magnetic, and the guest can change its moments. The clean TiSi2 parts more easily within itself, so this isn't where the joint would break, and its own atoms may also gain by staying on the other face. So its faces are metastable, and the value of a guest that disturbs them is unsure by up to about 1.1 eV. ", "r²SCAN": -0.59, "PBEsol": -1.77, "RPBE": -1.24}, {"member": "N as an interstitial", "note": "In a form that counts on the faces, the pushed Si atom lies 4.3 Å from the guest. So they're nearly two separate defects, which may gain more by parting further than was allowed. Relaxed again without the guest, the host of the form on the TiSi2 ends in another form, 0.44 eV below the clean parted cell in r²SCAN. The guest's energies there count from that host. If it takes that form only once the guest has gone, they're too high by as much. A form that counts on the faces moves three or more of the host's atoms by over 0.6 Å in this narrow cell, so its energy may depend on the coverage. In r²SCAN, PBEsol and RPBE, on the faces, the cell without the guest is magnetic, and the guest can change its moments. The clean TiSi2 parts more easily within itself, so this isn't where the joint would break, and its own atoms may also gain by staying on the other face. So its faces are metastable, and the value of a guest that disturbs them is unsure by up to about 1.1 eV. ", "r²SCAN": 1.21, "PBEsol": 0.92, "RPBE": 0.22}, {"member": "F as an interstitial", "note": "Relaxed again without the guest, the host of the form on the TiSi2 ends in another form, 0.30 eV below the clean parted cell in r²SCAN. The guest's energies there count from that host. If it takes that form only once the guest has gone, they're too high by as much. A form on the AlN that relaxed about 2.2 eV lower than the one given there isn't counted, since in it the guest has sunk into the other material, or displaced one of its atoms. In r²SCAN, PBEsol and RPBE, on the faces, the cell without the guest is magnetic, and the guest can change its moments. The clean TiSi2 parts more easily within itself, so this isn't where the joint would break, and its own atoms may also gain by staying on the other face. So its faces are metastable, and the value of a guest that disturbs them is unsure by up to about 1.1 eV. ", "r²SCAN": 1.29, "PBEsol": 1.12, "RPBE": 0.79}], "agreement": {"margin": 0.05, "all methods": {"on_each_member's_sign": {"agree": 5, "disagree": 0}, "on_each_pair's_order": {"agree": 9, "disagree": 1}}, "PBEsol against r²SCAN": {"on_each_member's_sign": {"agree": 5, "disagree": 0}, "on_each_pair's_order": {"agree": 9, "disagree": 1}, "mean_difference": -0.47, "mean_absolute_difference_as_percent_of_the_mean_size": 32.7, "mean_absolute_difference_in_changes_between_members_as_percent_of_their_mean_size": 28.7}, "RPBE against r²SCAN": {"on_each_member's_sign": {"agree": 5, "disagree": 0}, "on_each_pair's_order": {"agree": 10, "disagree": 0}, "mean_difference": -0.446, "mean_absolute_difference_as_percent_of_the_mean_size": 31.6, "mean_absolute_difference_in_changes_between_members_as_percent_of_their_mean_size": 25.3}}}]}